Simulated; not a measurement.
{"formula": "Pr2Zn17", "space_group": "P6_3/mmc", "property": "relaxed structure and formation energy", "method": {"name": "r²SCAN", "program": "our DFT code", "known_error": "On compounds of trivalent lanthanides with 4f in the core in our tests, it missed measured volumes by 1.5% and five formation enthalpies by 0.1 eV per atom on average. Its competing phases and elements may have used any of our builds. Put on one zero, their energies agreed within 0.13 meV per atom in nine of ten, but about one magnetic run in fifty ended in another state."}, "notes": ["A learned potential took the relaxation's first steps, and DFT finished it. No distortion of lower symmetry was looked for, except any that an order of spins or orbitals brings, so the crystal may be unstable against one.", "The hull is built from a list of measured and predicted phases of these elements, in the same method. Most of those were relaxed by a learned potential and then loosely by DFT, which in a few left the potential's cell as it was.", "The states at the Fermi level are averaged over about 0.1 eV.", "A label such as Pr1 counts that element's sites, in the structure's order.", "The formation energy is relative to double hcp Pr and hcp Zn.", "Pr is calculated as trivalent, with its 4f electrons held in the core, so their moment and levels are left out. Its PAW file is pslibrary's, regenerated with an added f projector that was set by agreement with VASP.", "Holding 4f in the core leaves false steps in formation energy from one lanthanide to the next. The energy above the hull mostly cancels these steps. A frozen 4f shell overstates the lanthanides' contraction."], "values": {"formation_energy_eV_per_atom": -0.297, "energy_above_hull_meV_per_atom": 0, "band_gap_eV": 0.0, "states_at_fermi_level_per_eV_per_atom": 0.23, "unenhanced_sommerfeld_coefficient_mJ_per_K2_per_mol_of_atoms": 0.55, "density_g_per_cm3": 7.61, "volume_Å3_per_atom": 16.0, "magnetic_order_without_4f_moments": "none", "dimensions_of_bonding": 3, "is_polar": false, "nearest_neighbours_Å": {"Zn–Zn": 2.55, "Pr–Zn": 3.09}, "neighbours": {"Pr1": "18 Zn (6 at 3.18, 6 at 3.24 and 6 at 3.44 Å)", "Pr2": "20 Zn at 3.09 to 3.39 Å", "Zn1": "13 Zn at 2.55 to 2.90 Å and 1 Pr at 3.09 Å", "Zn2": "10 Zn (4 at 2.58, 4 at 2.62 and 2 at 2.74 Å) and 2 Pr at 3.39 Å [icosahedron]", "Zn3": "10 Zn at 2.57 to 2.90 Å and 2 Pr at 3.18 and 3.22 Å [distorted icosahedron]", "Zn4": "9 Zn at 2.55 to 2.85 Å and 3 Pr (1 at 3.24, 1 at 3.34 and 1 at 3.44 Å) [distorted icosahedron]"}, "lowest_mixture_of_other_formulas": [{"formula": "Pr3Zn22", "space_group": "I4_1/amd", "share_of_atoms": 0.598, "formation_energy_eV_per_atom": -0.316, "structure_is_from": "the Materials Project"}, {"formula": "PrZn11", "space_group": "I4_1/amd", "share_of_atoms": 0.402, "formation_energy_eV_per_atom": -0.26, "structure_is_from": "the Materials Project"}], "energy_above_that_mixture_meV_per_atom": -4}, "measured": ["Measured on Pr2Zn17 (R-3m): volume 16.58 Å³/atom (diffraction)."], "structure": {"cell": {"a": 8.967, "c": 8.731}, "sites": [["Pr", "2b", 0, 0, 0.25], ["Pr", "2c", "1/3", "2/3", 0.25], ["Zn", "4f", "1/3", "2/3", 0.604], ["Zn", "6g", 0.5, 0, 0], ["Zn", "12j", 0.3742, 0.0441, 0.25], ["Zn", "12k", 0.1628, 0.3256, 0.0176]], "relaxed_in": "r²SCAN", "before_relaxation": {"source": "a calculated one from the Materials Project", "space_group": "P6_3/mmc", "cell": {"a": 8.962, "c": 8.766}, "sites": [["Pr", "2b", 0, 0, 0.25], ["Pr", "2c", "1/3", "2/3", 0.25], ["Zn", "4f", "1/3", "2/3", 0.6039], ["Zn", "6g", 0.5, 0, 0], ["Zn", "12j", 0.3746, 0.0446, 0.25], ["Zn", "12k", 0.1625, 0.325, 0.0175]]}}, "notes_on_the_results": {"notes": ["Another structure of this formula, a measured one (COD 1522901) in space group R-3m, lies 3 meV per atom below the crystal, which counts as a tie, and has nearly the same volume.", "The relaxed crystal is itself among the listed phases, one from the Materials Project, and the Materials Project or the COD lists a sample in its space group.", "No lower state came from starting with parallel spins."]}, "run_times": {"relaxation_and_ground_state": ["The learned potential PET-OMat, first guess at the structure, which DFT may not use (38 atoms): 11 s on 4 vCPUs (AMD EPYC).", "Our DFT code, r²SCAN single point, 4 runs (38 atoms): from 12 s (4×4×4 k-mesh, spin-polarised, light settings) to 29 s (6×6×6 k-mesh) on 16 vCPUs, summing to 83 s.", "Our DFT code, r²SCAN single point (38 atoms, 4×4×4 k-mesh, light settings): 43 s on 4 vCPUs (Intel Xeon).", "Our DFT code, r²SCAN relaxation, 2 runs (38 atoms): 34 s (80 k-points, 5 steps) and 50 s (6×6×6 k-mesh, 4 steps) on 16 vCPUs (Intel Xeon).", "Our DFT code, r²SCAN single point with band energies (38 atoms, 5×5×5 k-mesh, bands at 58 k-points): 29 s on 16 vCPUs (AMD EPYC).", "Together these used 56 vCPU-minutes."]}}